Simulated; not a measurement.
{"formula": "Sn3Te2Se", "space_group": "Immm", "property": "relaxed structure and formation energy", "method": {"name": "r²SCAN+rVV10", "program": "our DFT code"}, "notes": ["A learned potential took the relaxation's first steps, and DFT finished it. No distortion of lower symmetry was looked for, except any that an order of spins or orbitals brings, so the crystal may be unstable against one.", "The values with spin–orbit coupling rest on a further run, with no atom moved. All the others leave it out. In our tests on six compounds, our DFT code and VASP differed by 0.01 eV per atom on average in the coupling's effect on the formation energy.", "The hull is built from a list of measured and predicted phases of these elements, in the same method. Most of those were relaxed by a learned potential and then loosely by DFT, which in a few left the potential's cell as it was.", "A label such as Sn1 counts that element's sites, in the structure's order.", "The formation energy is relative to grey Sn, trigonal Te and trigonal Se.", "Its two gaps alone don't show whether spin–orbit coupling has inverted the bands."], "caution": "Some of these results are doubtful; see the notes after them.", "values": {"formation_energy_eV_per_atom": -0.32, "energy_above_hull_meV_per_atom": 29, "cohesive_energy_eV_per_atom": 3.34, "band_gap_eV": 0.0, "states_at_fermi_level_per_eV_per_atom": 0.009, "unenhanced_sommerfeld_coefficient_mJ_per_K2_per_mol_of_atoms": 0.02, "density_g_per_cm3": 6.35, "volume_Å3_per_atom": 30.08, "magnetic_order": "none", "formation_energy_with_spin_orbit_eV_per_atom": -0.307, "band_gap_with_spin_orbit_eV": 0.16, "dimensions_of_bonding": 3, "is_polar": false, "nearest_neighbours_Å": {"Sn–Se": 3.01, "Sn–Te": 3.13}, "neighbours": {"Sn1": "2 Se at 3.12 Å and 4 Te at 3.15 Å [SnSe₂Te₄ octahedron]", "Sn2": "2 Se at 3.01 Å and 4 Te (2 at 3.13 and 2 at 3.16 Å) [SnSe₂Te₄ octahedron, angles 87 to 94°]", "Te": "6 Sn (2 at 3.13, 2 at 3.15 and 2 at 3.16 Å)", "Se": "6 Sn (4 at 3.01 and 2 at 3.12 Å)"}, "lowest_mixture_of_other_formulas": [{"formula": "SnTe", "space_group": "Fm-3m", "share_of_atoms": 0.667, "formation_energy_eV_per_atom": -0.283, "structure_is_from": "the Materials Project"}, {"formula": "SnSe", "space_group": "Pnma", "share_of_atoms": 0.333, "formation_energy_eV_per_atom": -0.478, "structure_is_from": "the Materials Project"}], "energy_above_that_mixture_meV_per_atom": 29}, "structure": {"cell": {"a": 4.396, "b": 6.24, "c": 13.161}, "sites": [["Sn", "2a", 0, 0, 0], ["Sn", "4i", 0, 0, 0.3438], ["Te", "4j", 0.5, 0, 0.1712], ["Se", "2d", 0.5, 0, 0.5]], "relaxed_in": "r²SCAN+rVV10", "before_relaxation": {"source": "a calculated one from the Alexandria database", "space_group": "Immm", "cell": {"a": 4.44, "b": 6.308, "c": 13.329}, "sites": [["Sn", "2a", 0, 0, 0], ["Sn", "4i", 0, 0, 0.344], ["Te", "4j", 0.5, 0, 0.1709], ["Se", "2d", 0.5, 0, 0.5]]}}, "notes_on_the_results": {"notes": ["The states at the Fermi level are averaged over about 0.1 eV. The mesh of k-points doesn't resolve so few, so they and the Sommerfeld coefficient are only rough.", "Through its 4 Te and 2 Se, each Sn shares edges with 12 Sn, and corners with 6 Sn (Sn–Se/Te–Sn 173 to 180°).", "Another structure of this formula, one from the Materials Project in space group P-3m1, lies 9 meV per atom below the crystal. That structure has a formation energy of −0.329 eV per atom and 30.0 Å³ per atom, and is listed with 6 atoms in its primitive cell. On its own mesh of k-points, that structure's gap is 0.5 eV in r²SCAN+rVV10 (a full calculation, which looks between those k-points, may find it up to 1 eV narrower, or closed).", "No moments survive from a start with parallel spins.", "Any gap is under 0.05 eV, as the valence and conduction bands touch or nearly do.", "Its bands, in r²SCAN+rVV10, touch or overlap only slightly, and that functional can close a real gap."], "on_the_method": {"known_error": "On compounds with a large volume per atom in our tests, it missed measured formation enthalpies by 0.06 eV per atom and volumes by 1.7% on average. Its competing phases and elements may have used any of our builds. Put on one zero, their energies agreed within 0.13 meV per atom in nine of ten, but about one magnetic run in fifty ended in another state."}}, "run_times": {"relaxation_and_ground_state": ["The learned potential PET-MAD, first guess at the structure, which DFT may not use (6 atoms): 9 s on 4 vCPUs (AMD EPYC).", "Our DFT code, r²SCAN+rVV10 single point, 2 runs (6 atoms): 9 s (48 k-points, spin-polarised) and 9 s (192 k-points) on 4 vCPUs (AMD EPYC).", "Our DFT code, r²SCAN+rVV10 relaxation (6 atoms, 120 k-points, 5 steps): 15 s on 4 vCPUs (AMD EPYC).", "Our DFT code, r²SCAN+rVV10 single point with band energies, 5 runs (6 atoms, 135 k-points): from 10 s (bands at 38 k-points) to 16 s (bands at 110 k-points) on 4 vCPUs (AMD EPYC), summing to 65 s.", "Our DFT code, r²SCAN+rVV10 single point with band energies (6 atoms, 135 k-points, bands at 647 k-points): 12 s on 16 vCPUs (AMD EPYC).", "Our DFT code, r²SCAN+rVV10 single point with density of states (6 atoms, 135 k-points, 1,080-point k-mesh for the density of states): 7 s on 16 vCPUs (AMD EPYC).", "Our DFT code, r²SCAN+rVV10+SOC single point with density of states (6 atoms, 135 k-points, 1,080-point k-mesh for the density of states): 19 s on 16 vCPUs (AMD EPYC).", "Our DFT code, r²SCAN+rVV10+SOC single point with band energies, 2 runs (6 atoms, 135 k-points): 8 s (bands at 13 k-points) and 18 s (with a search for the band edges over many further k-points) on 16 vCPUs (AMD EPYC).", "Together these used 24 vCPU-minutes."]}}